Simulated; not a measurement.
{"formula": "Y3Si6N11", "space_group": "P4bm", "property": "Seebeck coefficient against doping and temperature", "of": {"carriers": "electrons"}, "method": {"name": "Boltzmann equation at a constant relaxation time, on r²SCAN's bands with spin–orbit coupling", "program": "The DFT code and BoltzTraP2 26.3.1", "known_error": "In our only tests with gaps over 1 eV in r²SCAN, on three oxides and TiCoSb, whose gaps reach 2.2 eV, it fell short of all 14 measured coefficients, typically by a third. Our checks add no k-points between the lines that a note describes, so a value can occasionally be off by several times what they show, above all where many bands cross near an edge, as in a supercell."}, "notes": ["Each mass is that of one parabolic band with as many electrons and the same conductivity or Seebeck coefficient.", "The values without an axis are for grains of all orientations side by side.", "While one sign of carrier conducts, the coefficient depends on how the relaxation time changes with energy, and not on its length. The second set of values has scattering in proportion to the density of states, which in doped crystals missed measurements by more, nearly always falling short, and sometimes had the wrong sign.", "The highest power factor is sought among the dopings of 10¹⁷ to 10²¹ per cm³ that give the coefficient the carriers' own sign, and leave the Fermi level within 0.5 eV of the gap.", "Doping only moves the Fermi level in the static crystal's bands, which is crude at 10²¹ per cm³. Phonon drag and polarons are left out, and whether the crystal can be so doped or so heated isn't calculated.", "The remaining notes are on the crystal's structure and ground state.", "The gap in r²SCAN is typically 20 to 30% too narrow, by our tests."], "values": {"net_doping_per_cm3": [1e+18, 1e+19, 1e+20, 1e+21], "seebeck_coefficient_microvolt_per_K": {"300 K": [-650, -453, -262, -95], "600 K": [-728, -529, -332, -137], "900 K": [-758, -560, -361, -162]}, "seebeck_coefficient_with_scattering_by_density_of_states_microvolt_per_K": {"300 K": [-559, -362, -176, -48], "600 K": [-668, -470, -275, -100], "900 K": [-723, -525, -328, -141]}, "seebeck_coefficient_by_axis_microvolt_per_K": {"a": {"300 K": [-640, -442, -251, -85], "600 K": [-719, -521, -323, -131], "900 K": [-752, -554, -356, -157]}, "c": {"300 K": [-663, -466, -275, -106], "600 K": [-736, -538, -340, -143], "900 K": [-764, -565, -366, -166]}}, "conductivity_over_relaxation_time_1e18_per_ohm_m_s": {"300 K": [0.011, 0.11, 1.1, 8.5], "600 K": [0.0077, 0.077, 0.75, 6.3], "900 K": [0.0057, 0.057, 0.56, 4.8]}, "conductivity_over_relaxation_time_by_axis_1e18_per_ohm_m_s": {"a": {"300 K": [0.0093, 0.092, 0.89, 6.4], "600 K": [0.0059, 0.059, 0.58, 4.6], "900 K": [0.0042, 0.042, 0.42, 3.5]}, "c": {"300 K": [0.015, 0.15, 1.4, 13], "600 K": [0.011, 0.11, 1.1, 9.6], "900 K": [0.0085, 0.085, 0.84, 7.4]}}, "fermi_level_above_the_conduction_band_bottom_eV": {"300 K": [-0.12, -0.06, 0.0, 0.09], "600 K": [-0.32, -0.2, -0.08, 0.06], "900 K": [-0.54, -0.36, -0.18, 0.02]}, "conductivity_mass_in_electron_masses": {"300 K": [2.6, 2.6, 2.6, 3.3], "600 K": [3.7, 3.7, 3.7, 4.5], "900 K": [5.0, 5.0, 5.1, 5.8]}, "seebeck_mass_in_electron_masses": {"300 K": [3.4, 3.4, 3.5, 3.4], "600 K": [3.1, 3.1, 3.0, 2.7], "900 K": [2.6, 2.6, 2.6, 2.3]}, "highest_power_factor_over_relaxation_time_1e10_W_per_m_K2_s": {"300 K": 9.9, "600 K": 13, "900 K": 13}, "doping_at_that_power_factor_per_cm3": {"300 K": 4e+20, "600 K": 5e+20, "900 K": 7e+20}, "seebeck_coefficient_at_that_power_factor_microvolt_per_K": {"300 K": -156, "600 K": -189, "900 K": -195}, "gap_of_these_bands_eV": 3.5}, "structure": {"cell": {"a": 9.9, "c": 4.85}, "sites": [["Y", "2a", 0, 0, 0], ["Y", "4c", 0.1826, 0.6826, 0.0128], ["Si", "4c", 0.3809, 0.8809, 0.07], ["Si", "8d", 0.0798, 0.2083, 0.5579], ["N", "2b", 0.5, 0, 0.1012], ["N", "4c", 0.3476, 0.8476, 0.7218], ["N", "8d", 0.0791, 0.2235, 0.2036], ["N", "8d", 0.0793, 0.8189, 0.6799]], "relaxed_in": "r²SCAN", "starting_structure": "a calculated one from the Materials Project"}, "ground_state": {"method": "r²SCAN", "program": "dft", "energy_above_hull_meV_per_atom": 0, "magnetic_order": "none"}, "notes_on_the_results": {"notes": ["The bands have a gap of 3.50 eV, against a gap of 3.50 eV without spin–orbit coupling.", "Within 0.3 eV of their bottom, the conduction bands have minima at Γ (one valley), at Z (one valley, 0.03 eV higher), at Γ (one valley, 0.04 eV higher) and at R (2 valleys, in one spin–orbit branch, 0.23 eV higher). Valleys with a barrier of under 15 meV between them count as one. Where the coupling parts the spins, a valley that is named for a point may lie beside it. Where two bands cross, the interpolation can make the crossing look like a valley.", "The sums count the calculated bands' states within 1.2 eV of the band edges, with BoltzTraP2's limit on the Fermi function's argument (fd._FD_XMAX) set to 60. For the second set, our script finds the mean squared velocity at each energy in bins of 0.005 meV, on up to eight randomly shifted k-meshes.", "BoltzTraP2 interpolated the bands from 302 k-points that symmetry leaves distinct, and misses further points near the edges by about 1 meV. The crystal's lattice planes lie up to 9.9 Å apart, so each k-point near a band edge was put on a line of 16 across the zone, at right angles to those planes. As a check, the sums were repeated with lines of half as many, with other random shifts. That changes the given tables of Seebeck coefficients and conductivities by 1% or less, with a coefficient's size taken as at least 86 μV/K and at most 500."]}, "run_times": {"this_property": ["r²SCAN+SOC single point with band energies, 2 runs (40 atoms, 24 k-points): 44 s (bands at 18 k-points) and 1.9 min (bands at 79 k-points) on 16 vCPUs (AMD EPYC).", "r²SCAN+SOC single point with band energies, 2 runs (40 atoms, 24 k-points): 4.4 min (bands at 123 k-points) and 4.8 min (bands at 124 k-points) on 16 vCPUs (Intel Xeon).", "BoltzTraP2, band interpolation and Boltzmann transport, 2 runs (40 atoms, 40 bands): 24 s (138 irreducible k-points) and 29 s (302 irreducible k-points) on 4 vCPUs (AMD EPYC).", "BoltzTraP2, band interpolation and search for valleys (40 atoms, 40 bands, 61 irreducible k-points): 2 s on 4 vCPUs (AMD EPYC).", "Together these used 3.2 vCPU-hours."]}}